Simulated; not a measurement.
{"series": "Adatoms on Al(111) with Co in a quarter of its top layer", "what_changes": "the adatom", "about": "These values are gathered from the members' own records, and the series may have further members that aren't given here. A pair of members is compared in the methods that have both. The methods disagree on it if two put it in opposite orders, each by more than any stated margin, and it's otherwise too close to tell if one is within that margin. Signs are counted likewise. A percentage is null where the mean size is within the margin. Agreement between methods doesn't show that they're right.", "quantities": [{"quantity": "barrier for hopping, in any other direction, in eV", "methods_and_checks": ["Plane-wave PAW in the DFT code. Sites and paths were searched on a learned potential that was corrected to each member's first method, and were converged in every semilocal one, while any hybrid's values are single points. A barrier for hopping is the highest saddle on the lowest route that was found from the adatom's lowest site to a copy of it, less that site's energy. On flat faces, mostly of metals, r²SCAN+rVV10's barriers have a median error of 26% against 87 measurements, which misses our mark of 20%. No strained, capped, alloyed or partly covered metal was among them."], "members": [{"member": "Al", "note": "Its own record lists a doubt. In PBEsol and RPBE its slab has a lower, reconstructed top layer, from which any adsorption energy counts.", "PBEsol": 1.53, "RPBE": 1.36}, {"member": "Cu", "note": "Its own record lists a doubt. In PBEsol and RPBE its slab has a lower, reconstructed top layer, from which any adsorption energy counts.", "PBEsol": 1.872, "RPBE": 1.608}], "agreement": {"margin": 0.02, "RPBE against PBEsol": {"on_each_member's_sign": {"agree": 2, "disagree": 0}, "on_each_pair's_order": {"agree": 1, "disagree": 0}, "mean_difference": -0.217, "mean_absolute_difference_as_percent_of_the_mean_size": 12.8, "mean_absolute_difference_in_changes_between_members_as_percent_of_their_mean_size": 27.5}}}, {"quantity": "barrier for exchange with a surface atom, in eV", "methods_and_checks": ["Plane-wave PAW in the DFT code. Sites and paths were searched on a learned potential that was corrected to each member's first method, and were converged in every semilocal one, while any hybrid's values are single points. In an exchange the adatom takes a surface atom's place, and that atom becomes the adatom. On flat faces, mostly of metals, r²SCAN+rVV10's barriers have a median error of 26% against 87 measurements, which misses our mark of 20%. No strained, capped, alloyed or partly covered metal was among them."], "members": [{"member": "Al", "note": "Its own record lists a doubt. In PBEsol and RPBE its slab has a lower, reconstructed top layer, from which any adsorption energy counts.", "PBEsol": 1.218, "RPBE": 1.133}, {"member": "Cu", "note": "Its own record lists a doubt. In PBEsol and RPBE its slab has a lower, reconstructed top layer, from which any adsorption energy counts.", "PBEsol": 1.463, "RPBE": 1.363}], "agreement": {"margin": 0.02, "RPBE against PBEsol": {"on_each_member's_sign": {"agree": 2, "disagree": 0}, "on_each_pair's_order": {"agree": 1, "disagree": 0}, "mean_difference": -0.0925, "mean_absolute_difference_as_percent_of_the_mean_size": 6.9, "mean_absolute_difference_in_changes_between_members_as_percent_of_their_mean_size": 6.1}}}, {"quantity": "adsorption energy, in eV", "methods_and_checks": ["Plane-wave PAW in the DFT code. Sites and paths were searched on a learned potential that was corrected to each member's first method, and were converged in every semilocal one, while any hybrid's values are single points. An adsorption energy is from the clean slab and the free atom, and is negative where the atom binds. Against 26 measured adsorption energies of metal atoms, nearly all on metals, r²SCAN+rVV10's median error is 26% (0.53 eV; always guessing the measured median gives 15%), and it binds too strongly in 21. That misses our mark of 10%."], "members": [{"member": "Al", "note": "Its own record lists a doubt. In PBEsol and RPBE its slab has a lower, reconstructed top layer, from which any adsorption energy counts.", "PBEsol": -4.163, "RPBE": -3.482}, {"member": "Co", "note": "Its own record lists a doubt, and the adatom is only metastable on the surface. In PBEsol and RPBE its slab has a lower, reconstructed top layer, from which any adsorption energy counts.", "PBEsol": -6.762, "RPBE": -5.238}, {"member": "Cu", "note": "Its own record lists a doubt. In PBEsol and RPBE its slab has a lower, reconstructed top layer, from which any adsorption energy counts.", "PBEsol": -4.532, "RPBE": -3.561}, {"member": "Mo", "note": "Its own record lists a doubt, and the adatom is only metastable on the surface. A rearranged structure has an adsorption energy of -8.04 eV in PBEsol.", "PBEsol": -4.457, "RPBE": -3.332}, {"member": "W", "note": "Its own record lists a doubt, and the adatom is only metastable on the surface. A rearranged structure has an adsorption energy of -9.83 eV in PBEsol.", "PBEsol": -7.705, "RPBE": -6.297}], "agreement": {"margin": 0.02, "RPBE against PBEsol": {"on_each_member's_sign": {"agree": 5, "disagree": 0}, "on_each_pair's_order": {"agree": 9, "disagree": 1}, "mean_difference": 1.14, "mean_absolute_difference_as_percent_of_the_mean_size": 20.7, "mean_absolute_difference_in_changes_between_members_as_percent_of_their_mean_size": 22.6}}}]}